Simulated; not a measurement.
{"formula": "KMgPdCl6", "space_group": "C2", "property": "effective masses", "method": {"name": "r²SCAN+rVV10 without spin–orbit coupling or phonons, as the bare bands' conductivity masses, averaged over each edge's carriers at 300 K", "program": "The DFT code and BoltzTraP2 26.3.1"}, "notes": ["A carrier's mass is the harmonic mean over directions.", "The distance to the next band is the least at one k-point, among the states within 0.1 eV of the edge.", "The moments are held in their order, which a real crystal may have lost at 300 K. Another order, even of nearly the same energy, can halve or double a heavy mass.", "Values are capped at 50 mₑ. A heavier mass is only rough, and the interpolation's noise can make it far too light.", "The remaining notes are on the crystal's structure and ground state.", "Without a U, the gap in r²SCAN+rVV10 of a compound with moments on an open d shell can be several times too narrow.", "r²SCAN+rVV10 can choose the wrong magnetic order, or give one to a crystal that really has none."], "caution": "Some of these results are doubtful; see the notes after them.", "values": {"electron_mass_mₑ": 17, "electron_masses_by_direction_mₑ": {"along b": 6.6, "normal to the bc plane": 43, "along c": "over 50"}, "electron_density_of_states_mass_mₑ": 14, "effective_density_of_conduction_states_at_300_K_per_cm3": 1.3e+21, "distance_to_the_next_conduction_band_of_its_spin_eV": 0.13, "hole_mass_mₑ": 11, "hole_masses_by_direction_mₑ": {"along a": 4.7, "along b": 17, "normal to the ab plane": "over 50"}, "hole_density_of_states_mass_mₑ": 7.4, "effective_density_of_valence_states_at_300_K_per_cm3": 5e+20, "distance_to_the_next_valence_band_of_its_spin_eV": 0.89}, "structure": {"cell": {"a": 6.469, "b": 10.696, "c": 6.862, "beta": 92.12}, "sites": [["K", "2a", 0, 0, 0], ["Mg", "2b", 0, 0.6702, 0.5], ["Pd", "2b", 0, 0.3288, 0.5], ["Cl", "4c", 0.1356, 0.4883, 0.6987], ["Cl", "4c", 0.1752, 0.1784, 0.6931], ["Cl", "4c", 0.1866, 0.8115, 0.7205]], "relaxed_in": "r²SCAN+rVV10", "starting_structure": "a calculated one from the Alexandria database"}, "ground_state": {"method": "r²SCAN+rVV10", "program": "dft", "energy_above_hull_meV_per_atom": 60, "magnetic_order": "antiferromagnetic", "kind_of_order_is_decided_in_this_method": false}, "notes_on_the_results": {"notes": ["Electrons: 6.58 mₑ along b, 43.4 normal to the bc plane and 510 along c, with a harmonic mean of 16.9. Their density-of-states mass, with all bands and valleys, is 14.1 mₑ. At the edge's own wavevector, the next band of its spin lies 0.26 eV higher. Among the states within 0.1 eV of the edge, that vertical distance falls to about 0.13 eV.", "Holes: 4.74 mₑ along a, 17.2 along b and 6100 normal to the ab plane, with a harmonic mean of 11.1. Their density-of-states mass, with all bands and valleys, is 7.37 mₑ. At the edge's own wavevector, the next band of its spin lies 1.14 eV lower. Among the states within 0.1 eV of the edge, that vertical distance falls to about 0.89 eV.", "The gap of these bands, 0.76 eV, is well under HSE06's, 1.84, so their edges may be other states than the real ones, or have other shapes.", "The magnetic cell is twice as large as the crystal's primitive cell. That folds the bands, so the next band can be the same one, brought from another wavevector.", "The remaining notes are on the crystal's structure and ground state.", "The magnetic order is undecided, since the lowest states are too close to rank with confidence.", "The gap depends on the order: in r²SCAN+rVV10 and on the same k-points, another state, with a net moment of 1.0 μB per formula unit, has a gap that is 0.06 eV narrower."], "on_the_method": {"known_error": "We have no test on magnets or on bands as narrow as its electrons' and holes', whose masses depend strongly on the functional, and whose real carriers often hop as small polarons."}}, "run_times": {"this_property": ["r²SCAN+rVV10 single point with band energies, 5 runs (18 atoms, 96 k-points, spin-polarised): from 24 s (bands at 1 k-point) to 3.4 min (bands at 320 k-points) on 16 vCPUs, summing to 9.1 min.", "BoltzTraP2, band interpolation and Boltzmann transport (18 atoms, 8 bands, 218 irreducible k-points): 3 s on 4 vCPUs (AMD EPYC).", "Together these used 2.4 vCPU-hours."]}}